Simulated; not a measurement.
{"formula": "Gd2Al3Ge4", "space_group": "Cmce", "property": "plasma frequency and Fermi velocity", "method": {"name": "r²SCAN", "program": "The DFT code and BoltzTraP2 26.3.1", "known_error": "In our tests on 28 metals, its plasma frequencies missed the measured ones by 13% in the median and were mostly too high, most of all in the magnets Fe and FeSn, at 1.7 and 2.6 times the measured."}, "notes": ["BoltzTraP2 interpolated the bands from 770 irreducible k-points. The sums over the Fermi surface are at 300 K, without spin–orbit coupling. The plasma frequency is Drude's, unscreened. All electrons are taken to have one mean free path λ, which isn't calculated. Correlations that make electrons heavier are left out.", "These are the figures of the magnetic order that is given, and can change much with that order.", "The remaining notes are on the crystal's structure and ground state.", "r²SCAN can choose the wrong magnetic order in a metal."], "caution": "The crystal's structure or ground state is in some doubt; see the notes after the results.", "structure": {"cell": {"a": 6.039, "b": 14.74, "c": 7.853}, "sites": [["Gd", "8f", 0, 0.1141, 0.4192], ["Al", "4a", 0, 0, 0], ["Al", "8e", 0.25, 0.2842, 0.25], ["Ge", "8e", 0.25, 0.4541, 0.25], ["Ge", "8f", 0, 0.1862, 0.0542]], "relaxed_in": "r²SCAN", "starting_structure": "a calculated one from the Materials Project"}, "values": {"plasma_frequency_eV": 3.49, "rms_fermi_velocity_1e5_m_per_s": 5.78, "resistivity_times_mean_free_path_1e-16_ohm_m2": 26.3, "lowest_plasma_frequency_eV": 2.02, "highest_plasma_frequency_eV": 4.88, "resistivity_times_mean_free_path_along_best_axis_1e-16_ohm_m2": 16.5, "resistivity_times_mean_free_path_along_worst_axis_1e-16_ohm_m2": 53.9, "spin_polarisation_of_current_percent": 12}, "ground_state": {"method": "r²SCAN", "program": "dft", "energy_above_hull_meV_per_atom": 45, "magnetic_order": "ferromagnetic", "kind_of_order_is_decided_in_this_method": false}, "notes_on_the_results": {"notes": ["The plasma frequency is 4.88 eV along a, 2.93 along c and 2.02 along b, with a root mean square of 3.49.", "The resistivity times λ is 16.5 × 10⁻¹⁶ Ω m² along a, 28.5 along c and 53.9 along b, with a harmonic mean of 26.3.", "The mean plasma frequency is 2.61 eV for the majority spin and 2.32 eV for the minority spin, which add in squares. In these sums the two spins have 0.17 and 0.10 states per eV and atom, with root-mean-square velocities of 5.50 and 6.19 × 10⁵ m/s. With one relaxation time, the current's spin polarisation is 12%, in favour of the majority spin.", "The remaining notes are on the crystal's structure and ground state.", "The magnetic order is undecided, since the lowest states are too close to rank with confidence."]}, "run_times": {"this_property": ["r²SCAN single point with band energies, 9 runs (18 atoms, 300 k-points, spin-polarised): from 47 s (bands at 51 k-points) to 1.7 min (bands at 320 k-points) on 16 vCPUs (AMD EPYC), summing to 12 min.", "BoltzTraP2, band interpolation and Boltzmann transport, 4 runs (18 atoms, 14 bands): from 5 s (51 irreducible k-points) to 9 s (770 irreducible k-points) on 4 vCPUs (Intel Xeon), summing to 26 s.", "Together these used 3.2 vCPU-hours."]}}